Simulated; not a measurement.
{"formula": "K3MoO(SH)S3", "space_group": "Pmn2_1", "property": "Bader charges", "method": {"name": "r²SCAN+rVV10, with Bader's analysis of the density", "program": "our DFT code", "known_error": "In our tests on over 100 crystals, our DFT code's and VASP's mean charges of an element differed by 0.01 e in the median, and by about 0.3 e at most, in perchlorates, where our DFT code's match a calculation with all the electrons."}, "notes": ["Sites are numbered by element in the order of the structure's list, and are given only where an element's atoms differ by 0.05 e or more.", "A Bader charge is not an oxidation state: in a salt it's usually smaller, and in an alloy it also counts how the atoms share the space.", "Our own script averages the atoms' charges, and gives any maximum of the density on a bond between two like atoms of a non-metal or metalloid to those atoms.", "The remaining notes are on the crystal's structure and ground state.", "The gap in r²SCAN+rVV10 is typically 20 to 30% too narrow, by our tests."], "values": {"mean_charges_e": {"K": 0.84, "Mo": 1.94, "O": -0.99, "H": -0.08, "S": -0.85}, "charges_of_unlike_sites_e": {"S1": -0.88, "S2": -0.73, "S3": -0.89}, "mean_basin_volumes_Å3": {"K": 20.8, "Mo": 13.6, "O": 16.6, "H": 6.3, "S": 35.6}}, "structure": {"cell": {"a": 9.506, "b": 6.329, "c": 8.021}, "sites": [["K", "2a", 0, 0.0014, 0], ["K", "4b", 0.229, 0.6087, 0.2578], ["Mo", "2a", 0, 0.9964, 0.5101], ["O", "2a", 0, 0.8694, 0.3184], ["H", "2a", 0, 0.593, 0.8258], ["S", "2a", 0, 0.3423, 0.4796], ["S", "2a", 0, 0.4985, 0.9764], ["S", "4b", 0.1883, 0.8993, 0.6515]], "relaxed_in": "r²SCAN+rVV10", "starting_structure": "a calculated one from the Materials Project"}, "ground_state": {"method": "r²SCAN+rVV10", "program": "our DFT code", "energy_above_hull_meV_per_atom": 0, "magnetic_order": "none"}, "run_times": {"this_property": ["Our DFT code, r²SCAN+rVV10 single point with Bader charges (20 atoms, 72 k-points): 22 s on 16 vCPUs (AMD EPYC)."]}}